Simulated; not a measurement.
{"formula": "Sr2MoO4", "space_group": "Pbca", "property": "surface energy and band edges", "of": {"face": "(0 1 0)", "termination": "O, with Sr at 0.22 Å beneath it as cut"}, "method": {"name": "r²SCAN+U (U = 2.7 eV on Mo) on a slab, with HSE06 for the band edges that are marked so", "program": "dft", "known_error": "Magnets with a gap are untested, and on ten faces of other crystals ionisation energies were on average 0.8 eV too low in r²SCAN and 0.4 eV off in HSE06, and up to 1.7 and 1.1 too low. No slab in those tests had a U."}, "notes": ["The slab was started in the crystal's magnetic order, and no other was tried at the face.", "The moments are sizes, for each element's outermost atoms, however deep those lie. Each is within a sphere whose radius is about 0.4 of its atom's shortest bond, so a change in that bond at the face changes the value by that alone.", "The cut breaks 12.3 Sr–O (2.43 Å) bonds per nm², for the two new faces together.", "In the slab's middle, the orbitals that have a U started from the crystal's own filling. Near its faces they went on from a thinner slab's, which had started from that too. The free atoms were slightly shaken. The outer ions' other fillings weren't searched, and one may lie lower.", "The slab is bare and stoichiometric. A learned potential (PET-OMat) chose its cut and starting positions, from which r²SCAN+U relaxed it, with its middle held. A reconstruction may have been missed.", "The remaining notes are on the crystal's structure and ground state.", "The crystal's structure is within 0.1 Å of space group Cmce.", "The gap in r²SCAN+U may be too narrow, but a U on Mo or W can also open a gap in a crystal that is really a metal.", "r²SCAN+U can choose the wrong magnetic order, or give one to a crystal that really has none."], "caution": "Some of these results are doubtful; see the notes after them.", "values": {"surface_energy_J_per_m2": 0.81, "ionisation_energy_eV": 2.35, "electron_affinity_eV": 1.2, "ionisation_energy_hse06_eV": 2.16, "electron_affinity_hse06_eV": 0.97, "gap_at_face_eV": 1.15, "tensile_surface_stress_averaged_over_directions_N_per_m": 1.5, "outer_atoms_move_out_from_slab_middle_A": {"O": 0.0}, "moment_within_spheres_of_topmost_atoms_μB": {"Mo": 1.02}, "their_moment_within_spheres_in_the_crystal_μB": {"Mo": 1.01}}, "structure": {"cell": {"a": 5.646, "b": 12.471, "c": 5.756}, "sites": [["Sr", "8c", -0.0004, 0.1442, 0.4887], ["Mo", "4a", 0, 0, 0], ["O", "8c", -0.0011, 0.6621, 0.4638], ["O", "8c", 0.2452, 0.5112, 0.7448]], "relaxed_in": "r²SCAN+U (U = 2.7 eV on Mo)", "starting_structure": "a calculated one from the Alexandria database", "slab": {"atoms": 56, "thickness_A": 24.9, "surface_cell": {"a": 5.65, "b": 5.76, "gamma": 90.0}}}, "ground_state": {"method": "r²SCAN+U", "program": "dft", "energy_above_hull_meV_per_atom": 0, "magnetic_order": "antiferromagnetic"}, "notes_on_the_results": {"notes": ["In HSE06 the crystal and the slab may have their open shells in different states, so its band edges are less sure.", "The remaining notes are on the crystal's structure and ground state.", "Against the structure on which the magnetic orders were first compared, the lowest one's relaxation strains the crystal by up to 1.9% and shifts atoms by up to 0.06 Å."]}, "run_times": {"this_property": ["The learned potential PET-OMat, first guess at the structure, which DFT may not use (28 atoms): 13 s on 4 vCPUs (Intel Xeon).", "The learned potential PET-OMat, screening and relaxations of candidate slabs, 4 runs: from 76 s (at most 96 atoms, 1 face) to 4.1 min (at most 200 atoms, 4 faces) on 16 vCPUs, summing to 12 min.", "r²SCAN+U relaxation in a fixed cell, 9 runs (spin-polarised): from 49 s (28 atoms, 9 k-points, cell with vacuum, 7 steps) to 3.5 min (84 atoms, 6 k-points, cell with vacuum, 6 steps) on 16 vCPUs (AMD EPYC), summing to 16 min.", "r²SCAN+U single point, 12 runs (spin-polarised): from 14 s (28 atoms, 40 k-points) to 2.5 min (84 atoms, 8 k-points, cell with vacuum) on 16 vCPUs (AMD EPYC), summing to 9.8 min.", "r²SCAN+U single point with band energies, 3 runs (spin-polarised, cell with vacuum): from 2.9 min (56 atoms, 16 k-points, bands at 38 k-points) to 6.3 min (84 atoms, 8 k-points, bands at 22 k-points) on 16 vCPUs (AMD EPYC), summing to 13 min.", "r²SCAN+U single point with band energies (28 atoms, 18 k-points, bands at 1 k-point, spin-polarised): 24 s on 4 vCPUs (AMD EPYC).", "HSE06 single point with band energies, 2 runs (28 atoms, 18 k-points, bands at 1 k-point, spin-polarised): 52 to 64 s each on 16 vCPUs (AMD EPYC).", "PBEsol+U single point, 2 runs (28 atoms, 8 k-points, spin-polarised): 15 to 18 s each on 4 vCPUs (AMD EPYC).", "PBEsol+U search for the lowest filling of the orbitals (28 atoms, 8 k-points, spin-polarised, light settings): 3.0 min on 4 vCPUs (AMD EPYC).", "HSE06 single point, 3 runs (spin-polarised, cell with vacuum): from 30 min (28 atoms, 9 k-points) to 60 min (56 atoms, 3 k-points) on 16 vCPUs, summing to 2.2 h.", "Together these used 50 vCPU-hours.", "These runs were for 3 cuts of its faces together."]}}